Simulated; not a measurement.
{"formula": "Rb2YOsO6", "space_group": "Fm-3m", "property": "optical response and colour of a metal", "method": {"name": "r²SCAN", "program": "dft", "known_error": "In our tests on 21 metals, its reflectance near 633 nm missed the measured one by 4 percentage points in the median, but by 19 to 28 in copper, TiN and AuAl₂, and in an earlier test by 38 in VN."}, "notes": ["The spectrum is that of independent particles, without local fields or spin–orbit coupling. The free electrons' damping isn't calculated, but taken as 0.1 eV. The transitions between bands are smeared by 0.1 eV, and their lifetimes, which would smooth peaks and dips, are left out.", "A reflectance is a flat surface's at normal incidence, and the colour is that of its mirror reflection in daylight. They and ε are means over polarisations. The film is free-standing and has that mean ε, and the sunlight is AM1.5G. The sphere is far smaller than the wavelength, and a value for a range is a mean over photon energy.", "These are the figures of the magnetic order that is given, and can change much with that order. The plasma energy and colour can be far off if the moments are false. Its magnetic order, with its orbitals, has less symmetry than the structure, and so adds to any difference between polarisations. Domains, or warmth, would average that part out.", "The lowest plasmon is taken as the first energy at which ε₁ rises through zero with an ε₂ under 2, or under 5 if that zero is sharp. The strongest peak of energy loss can lie far higher.", "The remaining notes are on the crystal's structure and ground state.", "Without a U, r²SCAN can turn an insulating oxide or halide with moments into a metal.", "r²SCAN can give a metal moments that are too large, or that the real one lacks, and can choose the wrong order."], "caution": "The crystal's structure or ground state is in some doubt; see the notes after the results.", "values": {"unscreened_plasma_energy_of_free_electrons_eV": 1.81, "polarisation_of_plasmon_and_onset": "in the direction in which the crystal conducts best", "lowest_plasmon_eV": 1.12, "interband_onset_eV": null, "width_of_clear_window_above_plasmon_eV": 1.16, "reflectance_percent": {"450 nm": 39, "550 nm": 23, "633 nm": 18, "650 nm": 17}, "permittivity_at_633_nm": {"ε1": 6.0, "ε2": 0.36}, "interband_ε2": {"0.5 eV": 17, "0.75 eV": 2.1, "1 eV": 0.21, "1.25 eV": 0.02, "1.5 eV": 0.01, "2 eV": 0.36, "3 eV": 12, "5 eV": 0.48}, "colour_CIELAB": {"L*": 55, "a*": 1, "b*": -21, "C*": 21}, "sunlight_absorbed_by_an_opaque_piece_percent": 70, "daylight_through_a_10_nm_film_percent": 77, "width_of_hyperbolic_range_eV": null, "absorption_of_a_small_sphere_in_water_um2_per_um3": {"400 to 700 nm": 7.5, "700 to 1350 nm": 6.8}, "mean_interband_ε2_from_800_to_2500_nm": 2.1}, "structure": {"cell": {"a": 8.313}, "sites": [["Rb", "8c", 0.25, 0.25, 0.25], ["Y", "4a", 0, 0, 0], ["Os", "4b", 0.5, 0.5, 0.5], ["O", "24e", 0.273, 0, 0]], "relaxed_in": "r²SCAN", "starting_structure": "a calculated one from the Open Quantum Materials Database"}, "ground_state": {"method": "r²SCAN", "program": "dft", "energy_above_hull_meV_per_atom": 20, "magnetic_order": "antiferromagnetic", "kind_of_order_is_decided_in_this_method": false}, "notes_on_the_results": {"notes": ["The free electrons' plasma energy is 1.81 eV (2.0 at 41° from c, 2.0 at 36° from b and 1.3 at 55° from b). The plasmon is given for light polarised in the direction in which the crystal conducts best. With the transitions between bands, the lowest plasmon lies at 1.12 eV, where that polarisation's ε₁ rises through zero and ε₂, with the free electrons' part, is 0.35.", "Up to 8 eV, the mean ε₂ of the transitions between bands has local peaks of 14 at 2.9 eV, 1.0 at 4.7 eV, 0.62 at 5.5 eV and 6.1 at 7.2 eV. For light polarised in the direction in which the crystal conducts best, the ε₂ of the transitions between bands is already over 1 at 0.3 eV, the lowest energy that is looked at, so no onset is given. But it falls under 1 higher up. Counting only energies below 5 eV, it stays there longest from 0.79 eV, and that stretch ends at 2.27 eV. It stays under 1 from the plasmon up to 2.27 eV, which is a clear window of 1.16 eV.", "Between 0.5 and 5 eV, a small sphere of it in water absorbs with its most prominent peak at 0.92 eV, where its cross-section for each volume is 110 μm² per μm³ and ε is −3.3 + 0.80i. The sphere's plasmon needs ε₁ near −3.5 and a small ε₂.", "From 3.03 eV to 3.29 eV, ε₁ is negative for one polarisation and positive for another, and that is the widest of several such stretches. But to count as hyperbolic it has to be larger in size than ε₂ in both, and no such range is 0.05 eV wide. Within that stretch it comes nearest at 3.22 eV, where ε is −1.6 + 7.9i at 35° from a and 1.7 + 8.2i at 55° from a.", "The order of its spins splits polarisations that the structure makes alike, so its contrast between polarisations and any hyperbolic range may owe something to that order, and aren't given as values.", "The remaining notes are on the crystal's structure and ground state.", "The magnetic order is undecided, since the lowest states are too close to rank with confidence."]}, "run_times": {"this_property": ["r²SCAN single point with independent-particle optics (20 atoms, 432 k-points, 191 bands, k·p interpolation between the k-points, spin-polarised): 2.2 min on 16 vCPUs (Intel Xeon)."]}}